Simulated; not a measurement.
{"formula": "La2Zn15In2", "space_group": "R-3m", "property": "electric field gradients and quadrupole couplings", "method": {"name": "r²SCAN", "program": "dft", "known_error": "In our tests on 74 crystals, 83 quadrupole couplings of various elements lay typically 10% from the measured ones, and within 25% four times in five, though small ones can be far off."}, "notes": ["The gradients are for atoms at rest. Vzz is the tensor's principal value of largest size. A coupling is the size of eQVzz/h, for the isotope's tabulated quadrupole moment Q (Stone, IAEA, INDC(NDS)-0833, 2021). A site's number counts its element's sites in the structure's order.", "Spin–orbit coupling is left out, which can move the gradients at and beside In. In our tests it moved some heavy elements' by next to nothing, and Bi's in Bi₂Se₃ by over half."], "caution": "Some of these results are doubtful; see the notes after them.", "structure": {"cell": {"a": 9.212, "c": 13.34}, "sites": [["La", "6c", 0, 0, 0.341], ["Zn", "9d", 0.5, 0, 0.5], ["Zn", "18f", 0.3022, 0, 0], ["Zn", "18h", 0.1602, 0.8398, 0.4895], ["In", "6c", 0, 0, 0.1039]], "relaxed_in": "r²SCAN", "starting_structure": "a calculated one from the Alexandria database"}, "values": {"sites": {"La": {"Vzz_1e21_V_per_m2": null}, "Zn1": {"Vzz_1e21_V_per_m2": -1.84, "asymmetry": 0.12, "isotope": "67Zn", "quadrupole_coupling_size_MHz": 5.43, "highest_NQR_line_MHz": 1.62}, "Zn2": {"Vzz_1e21_V_per_m2": 3.38, "asymmetry": 0.65, "isotope": "67Zn", "quadrupole_coupling_size_MHz": 9.97, "highest_NQR_line_MHz": 2.8}, "Zn3": {"Vzz_1e21_V_per_m2": 1.23, "asymmetry": 0.32, "isotope": "67Zn", "quadrupole_coupling_size_MHz": 3.62, "highest_NQR_line_MHz": 1.06}, "In": {"Vzz_1e21_V_per_m2": -7.8, "asymmetry": 0.0, "Vzz_axis": "along c (towards a neighbouring In)", "isotope": "115In", "quadrupole_coupling_size_MHz": 146, "highest_NQR_line_MHz": 24.3}}}, "ground_state": {"method": "r²SCAN", "program": "dft", "energy_above_hull_meV_per_atom": 46, "magnetic_order": "none"}, "notes_on_the_results": {"notes": ["In 10²¹ V/m², Vzz comes out as under 0.005 in size at La. That isn't given as a value, since it changes much with the k-points.", "By Löwdin's projections, In's p orbital along the axis of Vzz holds 0.99 electrons, and the two across it 1.14 each on average. These counts move charge from anions to cations, so they compare only between sites with like neighbours, and to about 0.03 electron. In our tests an imbalance of under 0.2 electron followed the gradient poorly.", "At Zn1, Zn2 and Zn3, a coarser mesh of k-points may change the gradient by up to a quarter, or by 0.04 × 10²¹ V/m² where it is small."]}, "run_times": {"this_property": ["r²SCAN single point with electric field gradients, 2 runs (19 atoms): 12 s (7×7×7 k-mesh) and 13 s (9×9×9 k-mesh) on 16 vCPUs (AMD EPYC).", "r²SCAN single point (19 atoms, 7×7×7 k-mesh): 11 s on 16 vCPUs (AMD EPYC).", "Together these used 9.6 vCPU-minutes."]}}